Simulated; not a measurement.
{"material": "amorphous Hf₆₇La₁₈Y₁₅ oxynitride with 24% N", "family": "amorphous high-κ oxides", "design": {"base": "Hf", "second": "Y", "second_percent": 15, "third": "La", "third_percent": 18, "fourth": null, "fourth_percent": 0, "nitrogen": 24}, "nominal_atomic_percent": {"Hf": 25.39, "La": 6.82, "N": 14.9, "O": 47.19, "Y": 5.69}, "method": "One cell of this glass, which learned potentials quenched from the melt and DFT then relaxed. One cell's values scatter about the glass's. Springs kept the hot anions from pairing. So fast a quench leaves more disorder than a real glass has, and the composition may really crystallise or unmix. VASP then calculated the cells in r²SCAN+rVV10 at one k-point, without spin. A cell counts as relaxed if no force is over 0.15 eV/Å. A learned potential proposes how the ions follow a strain or a field, and directions in which it slides are pinned. That can leave one cell's modulus a fifth too high. The moduli are Voigt's averages, an upper bound. Neighbours are counted within 1.32 times the cation's usual distance to its three nearest anions, and their means are over the cations. The mean bond length averages each kind of bond's median. The formation energy is from the elements' crystals and molecules, whose runs had their own cutoff and k-meshes, with no correction. The electrons' responses are plain r²SCAN's. The spectrum is of independent electrons on a finer mesh, with the empty bands raised by HSE06's shift. Tauc's line is fitted where α is 30,000 to 200,000 per cm, and no gap is given where it ends well below the cells' lowest transitions. The index is at 633 nm, from ε∞ in a finite field, with that spectrum's dispersion.", "check_against_measurements": {"summary": "Against measurements on dense films and bulk glasses of oxides and oxynitrides, this method's mean error, and its root-mean-square error in a change, were: density 1% low and 5% (45 cases); Young's modulus 18% low and 21% (29 cases); index 1% high and 3% (34 cases); dielectric constant κ 3% low and 37% (76 cases); Tauc gap 13% low and 23% (31 cases, and 1 with no value). Over amorphous materials of all sorts, they were 1% high and 2% for 50 bond lengths, and 1% high and 13% for 53 coordination numbers. No formation energy or thermal conductivity was compared.", "properties": {"density": {"bar": "met", "least_change_taken_as_resolved": "12%"}, "Young's modulus": {"bar": "missed, with an error in a change of 21% (23% among films), against a bar of 11% and 64% for predicting no change", "least_change_taken_as_resolved": "26%"}, "refractive index": {"bar": "missed, with an error in a change of 4.1% among films, against a bar of 3.5% and 19% for predicting no change", "least_change_taken_as_resolved": "7%"}, "dielectric constant κ": {"bar": "missed, with an error in a change of 37% (45% among films), against a bar of 15% and 90% for predicting no change", "least_change_taken_as_resolved": "57%"}, "Tauc gap": {"bar": "missed, with an error in a change of 23%, against a bar of 9% and 39% for predicting no change", "least_change_taken_as_resolved": "26%"}, "mean bond length": {"bar": "missed, with an error in a change of 2.7% among films, against a bar of 2% and 22% for predicting no change", "least_change_taken_as_resolved": "4%"}, "mean coordination number": {"bar": "missed, with an error in a change of 13% (15% among films), against a bar of 10% and 69% for predicting no change", "least_change_taken_as_resolved": "17%"}}}, "atoms_in_the_cell": {"Hf": 25, "La": 7, "N": 14, "O": 47, "Y": 5}, "density_g_per_cm3": 8.229, "youngs_modulus_gpa": 119.768, "mean_coordination": 5.946, "mean_bond_length_angstrom": 2.213, "formation_energy_ev_per_atom": -3.255, "bulk_modulus_gpa": 118.924, "shear_modulus_gpa": 44.953, "failures": [], "structure_from_the_learned_potential": {"cubic_cell_side_angstrom": 11.131, "positions_angstrom": {"Hf": [[11.033, 4.228, 3.597], [8.914, 10.203, 3.753], [7.401, 8.174, 1.42], [1.168, 7.903, 10.554], [9.931, 4.166, 6.968], [0.503, 6.786, 7.612], [1.088, 10.079, 1.757], [9.524, 10.172, 10.465], [7.923, 4.996, 1.732], [9.987, 1.598, 8.534], [7.619, 2.751, 4.047], [4.808, 5.855, 10.913], [10.994, 4.67, 10.197], [7.276, 0.189, 1.314], [4.361, 1.472, 6.467], [2.438, 6.119, 1.834], [2.218, 2.642, 0.956], [5.344, 6.873, 3.985], [5.214, 3.174, 1.226], [2.495, 4.972, 5.424], [10.416, 7.323, 1.704], [7.838, 3.452, 10.099], [3.947, 7.895, 8.673], [4.296, 0.516, 3.296], [7.369, 1.761, 7.09]], "La": [[6.185, 9.155, 6.396], [9.131, 7.018, 5.086], [5.306, 0.583, 9.656], [2.375, 8.977, 5.377], [2.909, 3.53, 8.769], [5.968, 5.3, 7.12], [8.314, 7.003, 9.295]], "N": [[4.241, 5.723, 8.976], [10.915, 11.095, 9.193], [10.746, 9.019, 0.448], [8.693, 6.753, 0.73], [7.546, 9.769, 0.084], [9.574, 6.134, 7.227], [1.716, 8.231, 8.652], [8.19, 3.387, 5.956], [9.686, 3.647, 9.012], [3.407, 1.126, 8.196], [9.062, 3.71, 3.017], [6.418, 4.595, 0.307], [3.572, 4.594, 0.957], [7.804, 1.683, 9.005]], "O": [[7.267, 4.901, 8.894], [5.188, 11.05, 1.508], [8.321, 0.992, 3.167], [1.127, 10.626, 6.624], [10.343, 6.104, 3.291], [4.428, 5.443, 5.039], [9.191, 0.685, 0.562], [8.61, 9.426, 5.529], [7.15, 9.821, 2.818], [3.928, 2.231, 10.861], [3.85, 9.113, 7.092], [9.015, 9.1, 8.763], [6.956, 6.576, 2.795], [4.01, 7.17, 2.457], [2.268, 6.622, 6.426], [5.941, 0.287, 7.167], [5.985, 7.669, 8.133], [2.904, 3.126, 6.171], [3.211, 0.466, 5.05], [0.651, 3.568, 1.832], [10.76, 6.731, 9.604], [10.765, 10.716, 3.115], [0.009, 8.12, 6.064], [6.336, 3.741, 2.882], [4.795, 8.672, 4.586], [9.218, 8.428, 2.922], [5.564, 2.914, 7.238], [2.103, 9.743, 11.125], [3.677, 2.179, 2.474], [0.694, 6.08, 0.62], [0.122, 2.454, 7.257], [5.767, 1.346, 4.526], [1.917, 5.172, 3.54], [5.767, 7.581, 0.366], [1.307, 8.005, 2.252], [4.319, 9.56, 9.795], [1.258, 3.211, 10.385], [1.176, 0.956, 1.257], [0.097, 2.251, 4.107], [6.639, 1.925, 0.375], [2.914, 10.185, 2.711], [3.071, 7.225, 11.077], [0.984, 4.927, 8.383], [9.244, 4.087, 0.334], [9.145, 0.713, 6.851], [6.761, 6.948, 5.506], [0.329, 4.664, 5.577]], "Y": [[10.32, 1.733, 2.093], [1.237, 1.504, 5.712], [2.001, 10.58, 8.785], [10.208, 9.881, 7.127], [4.077, 9.078, 0.919]]}}, "structure_relaxed_by_dft": {"cubic_cell_side_angstrom": 11.127, "positions_angstrom": {"Hf": [[11.026, 4.216, 3.595], [8.915, 10.19, 3.752], [7.384, 8.177, 1.398], [1.171, 7.902, 10.547], [9.93, 4.179, 7.004], [0.518, 6.779, 7.597], [1.093, 10.08, 1.769], [9.512, 10.164, 10.46], [7.988, 5.008, 1.79], [9.986, 1.594, 8.561], [7.622, 2.72, 4.072], [4.817, 5.846, 10.905], [10.993, 4.673, 10.225], [7.291, 0.216, 1.313], [4.35, 1.476, 6.463], [2.441, 6.136, 1.836], [2.243, 2.644, 0.963], [5.349, 6.873, 3.981], [5.232, 3.206, 1.275], [2.484, 4.979, 5.411], [10.397, 7.325, 1.698], [7.832, 3.452, 10.144], [3.941, 7.878, 8.645], [4.312, 0.494, 3.287], [7.36, 1.748, 7.113]], "La": [[6.18, 9.151, 6.394], [9.125, 7.012, 5.084], [5.306, 0.584, 9.689], [2.356, 8.982, 5.324], [2.904, 3.527, 8.764], [5.981, 5.274, 7.104], [8.297, 6.992, 9.295]], "N": [[4.221, 5.689, 8.964], [10.923, 11.071, 9.184], [10.754, 9.031, 0.456], [8.688, 6.788, 0.679], [7.529, 9.792, 0.069], [9.55, 6.152, 7.234], [1.714, 8.23, 8.639], [8.203, 3.387, 5.991], [9.677, 3.648, 9.042], [3.386, 1.135, 8.179], [9.071, 3.608, 3.005], [6.441, 4.623, 0.356], [3.592, 4.6, 0.983], [7.791, 1.671, 9.033]], "O": [[7.247, 4.875, 8.908], [5.184, 11.068, 1.473], [8.328, 0.967, 3.16], [1.121, 10.601, 6.593], [10.096, 5.981, 3.17], [4.407, 5.454, 5.028], [9.2, 0.704, 0.538], [8.594, 9.423, 5.53], [7.161, 9.818, 2.782], [3.946, 2.255, 10.862], [3.839, 9.093, 7.06], [8.995, 9.101, 8.754], [6.967, 6.593, 2.79], [4.02, 7.185, 2.446], [2.287, 6.627, 6.43], [5.924, 0.289, 7.172], [5.977, 7.655, 8.117], [2.891, 3.131, 6.156], [3.216, 0.469, 5.037], [0.668, 3.574, 1.832], [10.78, 6.728, 9.591], [10.774, 10.708, 3.133], [0.016, 8.097, 6.038], [6.362, 3.761, 2.923], [4.815, 8.683, 4.563], [9.224, 8.425, 2.92], [5.561, 2.919, 7.215], [2.104, 9.726, 0.003], [3.697, 2.177, 2.482], [0.699, 6.095, 0.627], [0.11, 2.448, 7.261], [5.808, 1.312, 4.483], [1.875, 5.216, 3.539], [5.755, 7.596, 0.336], [1.275, 7.995, 2.319], [4.296, 9.56, 9.762], [1.266, 3.219, 10.394], [1.196, 0.953, 1.271], [0.131, 2.266, 4.117], [6.647, 1.957, 0.384], [2.921, 10.158, 2.722], [3.073, 7.219, 11.073], [0.934, 4.9, 8.346], [9.271, 4.139, 0.351], [9.139, 0.707, 6.875], [6.766, 6.936, 5.495], [0.299, 4.72, 5.571]], "Y": [[10.34, 1.721, 2.108], [1.243, 1.496, 5.727], [2.016, 10.562, 8.763], [10.201, 9.863, 7.125], [4.077, 9.089, 0.902]]}}, "run_times": ["melt and quench on the learned potential PET-MAD-S 1.6 (with VASP's single points, to correct its pressure), 6 runs (98 to 103 atoms): 7,326 to 11,008 s each on 4 vCPUs (AMD EPYC).", "r²SCAN+rVV10 relaxation in VASP, 6 runs (98 to 103 atoms): 544 to 2,136 s each on 16 vCPUs (AMD EPYC, Intel Xeon).", "r²SCAN response to a field in VASP, 4 runs (98 to 103 atoms): 3,270 to 4,298 s each on 16 vCPUs (AMD EPYC).", "r²SCAN+rVV10 force constants in VASP, 4 runs (98 to 103 atoms): 764 to 1,882 s each on 16 vCPUs (AMD EPYC, Intel Xeon).", "r²SCAN+rVV10 elastic constants in VASP, 6 runs (98 to 103 atoms): 1,456 to 5,692 s each on 16 vCPUs (AMD EPYC, Intel Xeon).", "HSE06 levels in VASP, 4 runs (98 to 103 atoms): 325 to 595 s each on 16 vCPUs (Intel Xeon).", "r²SCAN optical spectrum in VASP, 4 runs (98 to 103 atoms): 781 to 1,309 s each on 16 vCPUs (AMD EPYC, Intel Xeon)."]}